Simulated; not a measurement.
{"formula": "CaGa2MoO6", "space_group": "C2/c", "property": "lattice thermal conductivity", "of": {"temperature_K": 300}, "method": {"name": "harmonic phonons by finite displacements in r²SCAN+U", "program": "Our DFT code for the forces and phonopy 4.13 for the interpolation, with our own scripts for the force constants and sums", "known_error": "In our tests of r²SCAN, 11 of 136 crystals with a measured structure had an imaginary mode, and in 7 crystals whose lowest mode was at 20i to 73i cm⁻¹, VASP's lay within 9 cm⁻¹ of it."}, "notes": ["Wavevectors q are in the reciprocal axes of the conventional cell.", "The remaining notes are on the crystal's structure and ground state.", "The gap in r²SCAN+U may be too narrow, but a U on Mo or W can also open a gap in a crystal that is really a metal.", "r²SCAN+U can choose the wrong magnetic order, or give one to a crystal that really has none."], "caution": "Some of these results are doubtful; see the notes after them.", "structure": {"cell": {"a": 9.644, "b": 9.565, "c": 5.421, "beta": 98.72}, "sites": [["Ca", "4e", 0, 0.0893, 0.25], ["Ga", "8f", 0.187, 0.4089, 0.2988], ["Mo", "4e", 0, 0.7227, 0.25], ["O", "8f", 0.1054, 0.2729, 0.0902], ["O", "8f", 0.1214, 0.1125, 0.646], ["O", "8f", 0.139, 0.4242, 0.6224]], "relaxed_in": "r²SCAN+U (U = 2.7 eV on Mo)", "starting_structure": "a calculated one from the Alexandria database"}, "values": {"conductivity_W_per_m_K": null}, "ground_state": {"method": "r²SCAN+U", "program": "our DFT code", "energy_above_hull_meV_per_atom": 57, "magnetic_order": "antiferromagnetic"}, "notes_on_the_results": {"notes": ["No conductivity was calculated, since the Boltzmann equation needs every phonon to be real.", "There are imaginary modes at 1 of the 6 wavevectors that were calculated. The lowest calculated mode is 53i cm⁻¹ at the zone-boundary point q = (1, 0, 0). It has 56% of its kinetic energy on O, 20% on Ca and 16% on Ga. O moves furthest. So the crystal would distort at 0 K, unless zero-point motion prevents it. Heat can make such a structure stable, which harmonic phonons can't show."]}, "run_times": {"this_property": ["Our DFT code, r²SCAN+U single point, 142 runs (spin-polarised): from 42 s (20 atoms, 96 k-points) to 4.5 min (40 atoms, 48 k-points) on 16 vCPUs (Intel Xeon), summing to 4.7 h.", "Our DFT code, PBEsol+U single point, 4 runs (20 atoms, spin-polarised): from 18 s (24 k-points, light settings) to 32 s (40 k-points) on 4 vCPUs (Intel Xeon), summing to 99 s.", "Our DFT code, PBEsol+U single point (20 atoms, 160 k-points, spin-polarised): 38 s on 16 vCPUs (Intel Xeon).", "Our DFT code, PBEsol+U search for the lowest filling of the orbitals, 2 runs (20 atoms, 12 k-points, spin-polarised, light settings): 16 to 89 s each on 4 vCPUs (Intel Xeon).", "Our DFT code, PBEsol+U relaxation (20 atoms, 40 k-points, spin-polarised, 6 steps): 16 s on 16 vCPUs (Intel Xeon).", "Our DFT code, PBEsol+U single point with band energies, 2 runs (20 atoms, 160 k-points, spin-polarised): 33 s (bands at 10 k-points) and 40 s (bands at 83 k-points) on 16 vCPUs (Intel Xeon).", "Our DFT code, PBEsol+U DFPT permittivity and Born charges with their ground state (20 atoms, 64 k-points, further k-points of its own for the field's response, spin-polarised): 2.5 min on 16 vCPUs (Intel Xeon).", "phonopy, phonon spectrum and thermal properties from given force constants (20 atoms): 16 s on 4 vCPUs (Intel Xeon).", "phonopy, phonon density of states from given force constants (20 atoms): 6 s on 4 vCPUs (Intel Xeon).", "Together these used 76 vCPU-hours."]}}